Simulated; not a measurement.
{"formula": "NbMnCoPt", "space_group": "Pmmm", "property": "magnetic moments under pressure", "method": {"name": "r²SCAN, from cells of slightly less and more volume with the shape and atoms relaxed, at 0 K", "program": "dft", "known_error": "In our tests of r²SCAN on three strongly magnetic metals, the net moment's fall with pressure was within 12% of the measured one in two of them, but three times too small in YFe₂, and in 29 crystals whose d ln m/d ln V was 1 or more, another meta-GGA found no magnetic order in half, and typically differed by a factor of two in the rest."}, "notes": ["The values leave out spin–orbit coupling.", "The remaining notes are on the crystal's structure and ground state.", "r²SCAN puts the magnetic metals Cr, Fe and Co too low in energy beside many of their compounds, so one that has been made can seem unstable, most of all where that element is among its competing phases.", "r²SCAN can give a metal moments that are too large, or that the real one lacks, and can choose the wrong order."], "values": {"log_moment_slope_with_log_volume": 1.7, "hydrostatic_bulk_modulus_GPa": 187}, "structure": {"cell": {"a": 3.73, "b": 3.791, "c": 3.963}, "sites": [["Nb", "1a", 0, 0, 0], ["Mn", "1d", 0.5, 0, 0.5], ["Co", "1f", 0.5, 0.5, 0], ["Pt", "1g", 0, 0.5, 0.5]], "relaxed_in": "r²SCAN", "starting_structure": "a calculated one from the Alexandria database"}, "ground_state": {"method": "r²SCAN", "program": "dft", "energy_above_hull_meV_per_atom": 155, "magnetic_order": "ferrimagnetic"}, "notes_on_the_results": {"notes": ["With 2% less and more volume (steps of 0.02 in ln V), and the shape and atoms relaxed, in the same magnetic order, the pressure changes by +3.94 and −3.54 GPa, which is a bulk modulus of 187 GPa. Each 1% of volume changes a by 0.47%, b by 0.21% and c by 0.32%.", "The integral of the spin density's size, which is 1.39 μB per atom, changes by −3.28% when squeezed and by +3.52% when stretched, so d ln m/d ln V is 1.70. The net moment changes by −0.018 and +0.009 μB per formula unit."]}, "run_times": {"this_property": ["r²SCAN relaxation in a fixed cell, 8 runs (4 atoms, 3,718 k-points, spin-polarised, 1 step): 14 to 39 s each on 16 vCPUs, summing to 3.8 min."]}}